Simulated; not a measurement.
{"what": "The passage of one V atom through monolayer h-BN with a Stone–Wales defect.", "series": ["Metals through monolayer h-BN with a Stone–Wales defect (the metal changes)", "V through openings in monolayer h-BN (the opening changes)", "V through sheets with a Stone–Wales defect (the sheet changes)"], "method": "Plane-wave PAW DFT in our DFT code, with a smooth cutoff about 510 eV, Gaussian smearing of 0.01 eV, a dipole correction and a search for lower electronic states at each minimum and top. Structures, and every value that names no other method, are from r²SCAN+rVV10 on Γ alone, at its own lattice constant. The values of HSE06+rVV10, rev-vdW-DF2, RPBE are single points at those structures, and not their own minima or saddles. HSE06's rVV10 has our DFT code's own fitted damping. RPBE has no dispersion. The periodic cell is neutral, with one guest, and the sheet free-standing, with no substrate, metal film or field. Energies are static, with no zero-point or thermal terms, and with collinear spin and no spin–orbit coupling.", "search": "The learned potential PET-MAD-S 1.6 proposed the structures: it dropped the atom on up to ten spots of each face (or of one, where they're alike) and put it at 16 random places in the sheet, all within 2.5 Å of the defect's middle, and relaxed 15 ways through, of which 3 had their minima relaxed in DFT. The minima and tops given here were then relaxed in r²SCAN+rVV10, with every atom free and the cell fixed, the tops by a climbing elastic band. The atom was also dropped into the widest channel in r²SCAN+rVV10 itself. The path is the lowest over all those hops, which may be joined through copies by symmetry. Hops that looked far lower than the highest weren't climbed. No path was tried on which the atom stays behind in place of one of the sheet's, so a lower route may exist.", "lab_check": "The barriers are unchecked, as we found no measured one for a metal's passage through a known opening. Against related measurements, mostly on supported sheets or bulk crystals, r²SCAN+rVV10 missed two of our marks. Taking a top under the free atom's energy plus 0.3 eV as passable, it gave 4 of 5 reported outcomes (3 of them inferred with DFT's help), but not the only one that was blocked, Au at bilayer silica. For K on graphene it gave a binding 46% (0.46 eV) stronger, and a height just over 7% lower, than those on graphite, against marks of 25% and 7%. It met our marks on 6 bond lengths in graphene's holes (1.2% off on average; 4 are EXAFS fits of N-doped carbon powders) and on adatoms' sites and magnetism (5 of 6 right, but not Co's site).", "known_errors": "The search can miss a lower path or minimum. A second one, with other random starts and twice the effort, moved 5 of 58 random cases' barriers by over 0.1 eV: one down by 0.4 eV (53%), and four up by 8 to 14%. Another learned potential led DFT to a barrier over 0.1 eV lower in 2 of 27 (by 4 to 5%), and to such a deeper minimum in 1 of 28 (by 7% of its binding). Cells about twice as large moved 10 barriers by 0.05 eV on average (1.5% of their mean, but 45% of the smallest), and their binding energies by up to 7%, though the cases that depend most on the k-mesh weren't among them. In 4 cases VASP, on the same structures, differed by up to 0.02 eV in the barrier (at most 8%) and up to 0.13 eV in the binding energy (29% of that one).", "definitions": "A minimum counts if the guest has pulled none of the sheet's atoms from its place and lies within 3.3 Å of the defect's axis, or else only where no other was found. A landing is the lowest such one that an atom dropped from that side relaxed into, which can lie within the sheet, or at which the proposed paths stopped at over 0.5 Å from the middle on that side, if the way from there has the same top. A barrier is the path's top over that landing, so it leaves out the energy to get away again afterwards. The binding energy is the free atom's and the empty sheet's, less that of the deepest minimum that counts, which needn't lie on the path. A height is over the sheet's middle plane, as that lies about the atom. The solid metal is bcc V.", "empty_sheet": {"cell": "B36N36", "unstrained_lattice_constant_A": 2.499, "faces_are_alike": false, "widest_straight_channel_radius_to_the_nuclei_A": 1.52, "buckling_A": 1.64, "cell_moment_muB": {"r²SCAN+rVV10": 0.0, "HSE06+rVV10": 0.0, "rev-vdW-DF2": 0.0, "RPBE": 0.0}, "highest_filled_and_lowest_empty_level_from_the_upper_vacuum_eV": {"r²SCAN+rVV10": [-5.66, -1.74], "HSE06+rVV10": [-6.22, -1.52]}, "about": "This is the lowest form that was found from starts near the plain cut. One whose atoms have hopped to other sites could be lower.", "largest_move_as_the_opening_relaxed_A": 0.89}, "free_atom_moment_muB": {"r²SCAN+rVV10": 5.0, "HSE06+rVV10": 5.0, "rev-vdW-DF2": 5.0, "RPBE": 5.0}, "outcome": "In the atom's deepest minimum the rotated bond has turned back, so the defect is gone, which gains the sheet alone 7.2 eV in r²SCAN+rVV10. The lowest path that was found goes by way of that healed sheet, so its top is no barrier for passing through the defect, and neither that nor a binding energy is given.", "landing_from_above": {"height_A": 1.11, "nearest_neighbours_A": {"N": [1.86, 1.88, 2.01], "B": [2.0]}, "guest_hirshfeld_moment_muB": 1.07, "guest_bader_charge_e": 1.42, "sheet_bonds_opened": ["B–N from 1.46 to 2.69 Å", "N–N from 1.45 to 2.74 Å"], "largest_move_of_a_sheet_atom_A": 2.3, "cell_moment_muB": {"r²SCAN+rVV10": 1.0, "HSE06+rVV10": 1.0, "rev-vdW-DF2": 1.0, "RPBE": 1.0}, "highest_filled_and_lowest_empty_level_from_the_upper_vacuum_eV": {"r²SCAN+rVV10": [-4.38, -3.05], "HSE06+rVV10": [-4.97, -2.38]}}, "landing_from_below": {"height_A": -2.28, "nearest_neighbours_A": {"N": [2.26]}, "guest_hirshfeld_moment_muB": 4.44, "guest_bader_charge_e": 0.22, "sheet_bonds_opened": ["B–B from 1.69 to 2.50 Å", "N–N from 1.45 to 2.50 Å"], "sheet_bonds_made": ["B–N from 2.47 to 1.44 Å", "B–N from 2.64 to 1.44 Å"], "largest_move_of_a_sheet_atom_A": 1.05, "cell_moment_muB": {"r²SCAN+rVV10": 5.0, "HSE06+rVV10": 5.0, "rev-vdW-DF2": 5.0, "RPBE": 5.0}, "highest_filled_and_lowest_empty_level_from_the_upper_vacuum_eV": {"r²SCAN+rVV10": [-2.9, -1.79], "HSE06+rVV10": [-3.71, -1.37]}}, "top_of_the_path": {"nearest_neighbours_A": {"N": [2.16, 2.21, 2.24], "B": [2.16]}, "guest_hirshfeld_moment_muB": 3.1, "guest_bader_charge_e": 0.64, "largest_move_of_a_sheet_atom_A": 0.82, "cell_moment_muB": {"r²SCAN+rVV10": 3.0, "HSE06+rVV10": 3.0, "rev-vdW-DF2": 3.0, "RPBE": 3.0}, "highest_filled_and_lowest_empty_level_from_the_upper_vacuum_eV": {"r²SCAN+rVV10": [-3.51, -2.88], "HSE06+rVV10": [-3.73, -2.33]}, "energy_of_bending_the_sheet_alone_eV": 0.87}, "path": {"about": "From above to below, in r²SCAN+rVV10. Energies count from the landing from above, and the images' include the smearing's entropy.", "steps": [{"minimum_eV": 0.0, "height_A": 1.11, "nearest_neighbours_A": {"N": [1.86, 1.88, 2.01], "B": [2.0]}}, {"hop": "climbed", "images_height_A": [1.11, 1.47, 1.6, 2.28, 1.82, 1.38, 0.82, 1.03, 1.74], "images_eV": [0.0, 0.49, 0.43, -3.65, -2.43, 1.27, 0.41, 0.68, 0.93], "images_cell_moment_muB": [1.0, 3.0, 3.0, 5.0, 3.0, 3.0, 3.0, 3.0, 3.0], "its_dips_relaxed": [{"minimum_eV": 0.36, "height_A": 0.72, "nearest_neighbours_A": {"N": [1.88, 1.89, 2.21], "B": [2.3, 2.46, 2.47]}}, {"minimum_eV": -3.72, "height_A": 2.28, "nearest_neighbours_A": {"N": [2.26]}}]}, {"minimum_eV": 0.93, "height_A": 1.74, "nearest_neighbours_A": {"N": [1.94, 2.13], "B": [2.11, 2.51]}}, {"hop": "climbed", "images_height_A": [1.74, 1.74, 1.63, 1.55, 1.66, 2.0, 2.03, 2.08, 2.14], "images_eV": [0.93, 0.93, 1.18, 1.97, 3.58, 3.31, 3.11, 3.02, 2.99], "images_cell_moment_muB": [3.0, 3.0, 3.0, 3.0, 3.0, 5.0, 5.0, 5.0, 5.0]}, {"minimum_eV": 2.99, "height_A": 2.14, "nearest_neighbours_A": {"N": [2.21], "B": [2.37]}}, {"hop": "climbed", "images_height_A": [2.14, 2.33, 1.78, 1.59, 1.57, 1.45, 1.06, 0.89, 0.71], "images_eV": [2.99, 3.44, 0.49, 0.38, 0.52, 1.2, 0.8, 0.49, 0.36], "images_cell_moment_muB": [5.0, 5.0, 3.0, 3.0, 3.0, 3.0, 3.0, 3.0, 3.0], "its_dips_relaxed": [{"minimum_eV": 0.25, "height_A": 1.62, "nearest_neighbours_A": {"N": [1.91, 1.95, 2.2], "B": [2.31]}}]}, {"minimum_eV": 0.36, "height_A": 0.71, "nearest_neighbours_A": {"N": [1.88, 1.89, 2.21], "B": [2.3, 2.46, 2.47]}}, {"hop": "climbed", "images_height_A": [0.71, 0.55, -0.27, -1.03, -1.11], "images_eV": [0.36, 0.42, 0.61, 0.15, 0.0], "images_cell_moment_muB": [3.0, 3.0, 3.0, 3.0, 1.0]}, {"minimum_eV": 0.0, "height_A": -1.11, "nearest_neighbours_A": {"N": [1.86, 1.88, 2.01], "B": [2.0]}}, {"hop": "not climbed, as it looked far lower than the highest"}, {"minimum_eV": -3.72, "height_A": -2.28, "nearest_neighbours_A": {"N": [2.26]}}], "crosses_this_far_from_the_axis_A": 0.4, "higher_paths_tops_eV": [3.66, 4.84]}, "structures": {"about": "Cartesian positions in Å, from r²SCAN+rVV10, of the guest and of 24 of the sheet's atoms about its way.", "cell": [[14.996, 0.0, 0.0], [-7.498, 12.987, 0.0], [0.0, 0.0, 14.0]], "empty": ["B -0.38 -0.44 -0.41", "N 0.29 0.62 0.12", "B -1.72 2.45 0.18", "N -0.36 1.90 0.38", "N -1.79 3.93 0.28", "B 1.82 -3.98 -0.34", "B 0.43 -1.92 -0.59", "N 1.75 -2.51 -0.36", "B 1.76 0.66 0.34", "N 2.94 -0.26 0.14", "B 0.75 2.72 0.72", "N 1.98 1.99 0.79", "N 0.67 4.13 0.76", "B 2.96 -1.73 -0.09", "B 4.28 0.40 0.23", "B 3.22 2.64 0.67", "N -4.33 -0.40 -0.32", "N -3.21 -2.63 -0.62", "B -3.01 0.27 -0.32", "N -1.82 -0.55 -0.58", "N -2.97 1.72 -0.06", "B -0.67 -4.13 -0.63", "B -1.95 -1.98 -0.74", "N -0.71 -2.74 -0.86"], "landing_from_above": ["V -0.91 0.66 1.77", "B 0.47 -0.78 1.70", "N 1.07 0.40 1.97", "B -1.88 2.58 0.21", "N -0.61 1.96 0.48", "N -1.90 3.99 -0.09", "B 1.85 -3.99 -0.05", "B 0.58 -2.07 0.71", "N 1.85 -2.58 0.30", "B 2.03 0.61 0.91", "N 3.11 -0.32 0.52", "B 0.64 2.59 0.18", "N 1.90 1.89 0.23", "N 0.61 4.00 -0.18", "B 3.08 -1.78 0.35", "B 4.35 0.37 0.16", "B 3.12 2.56 -0.08", "N -4.41 -0.37 0.09", "N -3.16 -2.54 0.02", "B -3.17 0.33 0.36", "N -2.01 -0.45 0.72", "N -3.12 1.80 0.27", "B -0.66 -4.00 -0.10", "B -1.93 -1.86 0.36", "N -0.68 -2.62 0.28"], "landing_from_below": ["V -0.63 -2.53 -2.34", "B -0.62 0.37 -0.01", "N 0.63 -0.36 -0.01", "B -1.88 2.53 0.01", "N -0.62 1.81 0.01", "N -1.87 3.97 0.01", "B 1.88 -3.97 -0.01", "B 0.64 -1.80 -0.05", "N 1.88 -2.53 -0.01", "B 1.88 0.36 0.00", "N 3.13 -0.36 0.00", "B 0.63 2.53 0.01", "N 1.88 1.81 0.00", "N 0.62 3.97 0.01", "B 3.13 -1.80 0.00", "B 4.37 0.36 0.00", "B 3.13 2.53 0.01", "N -4.37 -0.36 0.00", "N -3.13 -2.53 -0.01", "B -3.13 0.36 0.00", "N -1.88 -0.36 -0.01", "N -3.12 1.81 0.00", "B -0.62 -3.98 -0.05", "B -1.89 -1.80 -0.05", "N -0.62 -2.53 -0.08"], "top_of_the_path": ["V -0.46 -0.05 1.14", "B -0.33 -0.49 -0.97", "N 0.38 0.73 -0.69", "B -1.75 2.47 -0.19", "N -0.36 1.85 -0.05", "N -1.80 3.92 0.01", "B 1.83 -3.96 -0.23", "B 0.43 -1.90 -0.60", "N 1.77 -2.51 -0.43", "B 1.80 0.68 -0.16", "N 2.97 -0.25 -0.27", "B 0.73 2.67 0.44", "N 1.95 1.93 0.49", "N 0.64 4.06 0.60", "B 2.99 -1.73 -0.35", "B 4.29 0.40 -0.06", "B 3.20 2.59 0.51", "N -4.33 -0.40 -0.29", "N -3.19 -2.60 -0.06", "B -3.03 0.28 -0.41", "N -1.80 -0.54 -0.54", "N -3.00 1.74 -0.35", "B -0.66 -4.09 -0.03", "B -1.95 -1.97 -0.26", "N -0.72 -2.70 -0.25"]}, "run_times": ["relaxation with r²SCAN+rVV10 in our DFT code (2 atoms): 4 s on 8 vCPUs (AMD EPYC).", "starting structures, relaxed by the learned potential PET-MAD-S 1.6 (72 atoms): 128 s on 4 vCPUs (AMD EPYC).", "r²SCAN+rVV10 relaxations in our DFT code, with searches for lower electronic states, 30 runs (72 to 73 atoms): 30 to 982 s each on 16 vCPUs (AMD EPYC, AMD EPYC 9755, Intel Xeon, Intel Xeon 6975P-C, Intel Xeon Platinum 8488C).", "a search for resting places and paths, by the learned potential PET-MAD-S 1.6 (73 atoms): 2,755 s on 8 vCPUs (Intel Xeon).", "r²SCAN+rVV10 climbing elastic band in our DFT code, with a search for lower electronic states at its top, 11 runs (73 atoms): 635 to 8,147 s each on 16 vCPUs (AMD EPYC, AMD EPYC 9755, Intel Xeon).", "single points in our DFT code, with searches for lower electronic states, by r²SCAN+rVV10, rev-vdW-DF2, RPBE, 5 runs (1 to 73 atoms): 46 to 304 s each on 16 vCPUs (AMD EPYC, AMD EPYC 9755).", "HSE06+rVV10 single point in our DFT code, started from r²SCAN+rVV10's, with searches for lower electronic states, 3 runs (73 atoms): 21 to 35 s each on one H100.", "single points in our DFT code, with searches for lower electronic states, by r²SCAN+rVV10 (72 atoms): 35 s on 16 vCPUs (AMD EPYC 9755).", "HSE06+rVV10 single point in our DFT code, started from r²SCAN+rVV10's, with searches for lower electronic states, 2 runs (1 to 72 atoms): 19 to 37 s each on one H200.", "r²SCAN+rVV10 relaxation of the solid metal in our DFT code (1 atoms): 11 s on 8 vCPUs (AMD EPYC)."]}